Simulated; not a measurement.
{"defect": "a dangling bond on Ge, backed by three Ge", "passivant": "H", "place": "0.0 Å into the Ge from interface 2, Ge(001) under GeO₂", "stack": "GeO₂ on Ge(001) (model 2)", "series": ["one dangling bond's passivants (at H103, a dangling bond on Ge, backed by three Ge) in a stack of GeO₂ on Ge(001) (model 2), by the passivant", "H on the dangling bonds in a stack of GeO₂ on Ge(001) (model 2)"], "model": "The clean cell has 192 atoms and is 11.4 × 11.4 Å in the plane. It repeats 18 Å of Ge and 10 Å of amorphous GeO₂, with no vacuum. In the plane the Ge has r²SCAN's lattice constant (a = 5.677 Å). The film is one small, fully bonded network of about 3.7 g/cm³, which stands in for the glass. The channel's atoms with one, two and three bonds to O number 3, 6 and 1 at interface 1, and 3, 3 and 4 at interface 2. The cell is one of 48 networks that were annealed by switching bonds under a model of springs, with four H atoms on chosen sorts of site. The learned potential PET-MAD relaxed the lowest, and r²SCAN chose among eight for a low energy, a clean gap, a small field in the channel and a usual density. The cell was aged until 47 anneals and pushes with PET-MAD proposed nothing that r²SCAN put 0.01 eV lower. r²SCAN then relaxed its atoms and its period. A real interface has many local structures, and this is only one.", "method": "Plane-wave PAW DFT in our DFT code, with waves that fade out about a cutoff of 510 eV and end at 561, the one k-point (¼, ¼, ¼) and 0.01 eV of Gaussian smearing. The meta-GGA r²SCAN and the screened hybrid HSE06 each relaxed all the atoms, at a fixed lattice. The learned potential PET-MAD, which knows no charge, relaxed 10 starts of the bare defect and 12 with the passivant, and proposed their forms. Rough neutral single points, and then the relaxed states' orbitals, suggested which charges could be stable with the Fermi level between about -1.6 and 1.8 eV on HSE06's scale below. No charge past ±4 was tried, nor past ±2 in a cell that differs from the clean one only by an O atom or an added H. r²SCAN relaxed the likeliest forms, and any that were built by rule, with the charge +1, 0 or −1 when bare and 0 with the passivant. In each charge that the passivated one held, it also relaxed any new form among the lowest two that another learned potential found from those forms and 32 or more distortions. HSE06 relaxed the lowest of them, and further starts. Each charge's lowest state was then solved again with a free spin and a search for lower electronic states. A charge counts only if it stays at the defect, and its periodic images are removed by this study's own solution of Komsa and Pasquarello's model for layered dielectrics. The single points are only of the charges that HSE06 holds. So small a cell can't show a shallow level. A layer's band edges are calculated apart, in the same functional on a k-mesh, and lined up by the potential at its inner atoms. They are the bulk material's, and lack a thin layer's confinement, though a monolayer's are those of the lone sheet. A crystal's have r²SCAN's shift from spin–orbit coupling, which nothing else has, and a glass's lie in the tails of its bands. No energy has vibrations or temperature.", "known_errors": "Against 10 measured activation energies of H₂'s reaction with dangling bonds and of the H's loss, with zero-point terms, HSE06 was 0.35 eV off on average (16% of their size). That missed our marks, but beat predicting no change between like cases. The others' mean misses were: HISS 0.36 eV (17%), r²SCAN 0.39 eV (18%). At the Si and Ge of a channel, its barriers counted from H₂ in the gas were on average 0.33 eV too low (21%), and its energies to free an H atom 0.48 eV too high (18%). Some of the measured barriers count from H₂ dissolved in the oxide, which could move that first error by 0.1 eV (6%) either way. Those are all in Si, SiGe, SiC or SiO₂, and no other material's, passivant's or step's energy was checked. r²SCAN's anharmonic X–H stretches were on average 2.6% from 12 measured ones, some of them on free surfaces. That failed our check, as it did no better between like cases than predicting no change. Against 10 measured levels of dangling bonds at Si and SiC under SiO₂, HSE06 was 0.58 eV off on average (28% of the gap). That failed our check, as it did no better between like cases than predicting no change. On Si its +1/0 levels were on average 0.31 eV too low (28%), and its 0/−1 levels 0.13 eV too high (12%). On SiC those of a C adatom over a second-layer C, which may not be the measured centre, were 2.01 eV too high (62%). Against 46 measured levels of main-group defects in bulk crystals, placed in the middle of such stacks' channels, HSE06 gave a value for 43, and was 0.13 eV off on average (7% of the gap). That missed our marks, but beat predicting no change between like cases. Against 24 measured levels of transition metals placed likewise, HSE06 was 0.18 eV off on average (13% of the gap). That passed our check. Against 9 measured levels in insulators, which are less surely assigned, HSE06 gave a value for 7, and was 0.54 eV off on average (8% of the insulator's calculated gap), mostly too low. That missed our marks, but beat predicting no change between like cases. Against 36 measured valence offsets at insulators, HSE06 was 0.73 eV off on average (36% of their size), mostly too low. That missed our marks, but beat predicting no change between like cases. HSE06's isotropic hyperfine couplings were a median of 22% from 9 measured ones. That missed our marks, but beat predicting no change between like cases. This stack's HSE06 barrier for holes from Ge into amorphous GeO₂, as a mean over its interfaces, is 0.71 eV (18%) under the median of 3 laboratories' measurements, which span 0.9 eV. A 4×4 k-mesh moved r²SCAN's formation energies of seven defects by up to 0.03 eV (about 1%) in a stack on Si that is 12 Å wide, and a Si vacancy's by 0.18 eV (about 5%) in one of 11 Å. The search for forms had one round unless the method says two, and it can miss a lower one, above all in a glass. After one round, a harder search put some charge over 0.1 eV lower in r²SCAN in 18 of 70 random defects, by 0.55 eV on average (19% of those formation energies) and up to 1.3. After two, a third round did so in 8 of 50 others, by 0.47 eV on average (23% of those formation energies) and up to 1.0. A state with fewer than two unpaired electrons had our DFT code's light search for lower electronic states, and its standard one lowered none of 180 such states. In 139 defects, VASP's r²SCAN levels on the same structures differed by 0.02 eV on average (0.8% of the first layer's HSE06 gap). In 73 cases drawn at random, a wider search from another seed found a passivated form over 0.1 eV lower in r²SCAN for 21, by up to 3.44 eV (74% of its binding energy). In 69 cases, VASP's r²SCAN binding energy on the same structures differed by 0.03 eV on average (0.5%).", "notes": ["The passivated site is the clean stack's own, which was built round this H.", "In each charge the search preferred forms in which the passivant stays as a cap on that atom. One with other bonds can be lower.", "The lone interstitial: In HSE06's charge +1 it brings the new bonds Ge51–H193 and Ge60–H193. In HSE06's charge −1 it brings the new bond Ge50–H193.", "Bare: At a level outside the gap of Ge, one of the two charges would in time give its carrier to those bands. It stays at the defect here, since this thin cell's gap is wider or its own atoms hold it.", "With the passivant: No other charge was run, as no form had an orbital at the defect that could take one in that range. This cell can't show a shallow level.", "With the passivant: The defect may have further levels in its own layer's wider gap, since a charge whose orbital lies in the bands of Ge can't be kept on it here."], "conventions": "Edges, levels and orbitals count from each functional's own valence edge of Ge, where that layer comes nearest to the bare defect, though a lone interstitial inside that layer counts from the edge at its own place. A built-in field makes that edge vary with depth, which moves any energy that changes the charge. A binding energy is what it takes to remove the passivant, and a reaction energy is negative where passivation gives energy off. An energy at an edge or at mid-gap has the Fermi level there in Ge, and each defect in its lowest held charge. Atoms keep their numbers in the clean stack, added ones follow those, and z runs across the layers. Each near atom is at its periodic image nearest the defect, so a bond may cross the cell's edge. An IAO charge is an atom's charge in our DFT code's intrinsic atomic orbitals.", "band_edges_eV": {"HSE06": {"Ge": {"valence": 0.0, "conduction": 0.67}, "amorphous GeO₂": {"valence": -3.35, "conduction": 1.84}}, "HISS": {"Ge": {"valence": 0.0, "conduction": 0.93}, "amorphous GeO₂": {"valence": -3.86, "conduction": 2.42}}, "TASK": {"Ge": {"valence": 0.0, "conduction": 0.73}, "amorphous GeO₂": {"valence": -2.93, "conduction": 2.3}}, "r²SCAN": {"Ge": {"valence": 0.0, "conduction": 0.26}, "amorphous GeO₂": {"valence": -2.66, "conduction": 1.28}}, "G₀W₀ from HSE06, in the bulk crystal, on HSE06's scale, with no like correction to the defect's levels": {"known_error": "G₀W₀'s edges aren't shown to be better than the hybrids'.", "Ge": {"valence": -0.51, "conduction": 0.27}}}, "binding_energy_eV": {"against a free H atom": {"with both in charge 0": {"HSE06": 3.02, "HISS": 3.16, "r²SCAN": 3.02}, "at the valence edge": {"HSE06": 3.02, "HISS": 3.16, "r²SCAN": 2.86}, "at mid-gap": {"HSE06": 2.7, "HISS": 2.96, "r²SCAN": 2.73}, "at the conduction edge": {"HSE06": 2.37, "HISS": 2.49, "r²SCAN": 2.6}}, "against interstitial H, as found at one place 8.6 Å into the Ge": {"at the valence edge, where HSE06 gives that the charge +1": {"HSE06": 2.04, "r²SCAN": 1.93}, "at mid-gap, where HSE06 gives that the charge +1": {"HSE06": 2.06, "r²SCAN": 1.93}, "at the conduction edge, where HSE06 gives that the charge −1": {"HSE06": 1.41, "r²SCAN": 1.75}}}, "reaction_energy_at_mid-gap_eV": {"exchanging atoms with H₂ molecules": {"HSE06": -0.44, "HISS": -0.69, "r²SCAN": -0.4}}, "effect on the gap of Ge": {"bare, it has a deep level in the gap; with the passivant, it is neutral across the gap": ["HSE06", "HISS"], "bare, it has the charge −1 across the gap, as a fixed charge or an ionised acceptor; with the passivant, it is neutral across the gap": ["r²SCAN"]}, "lowest_held_charges_as_the_Fermi_level_rises_through_that_gap": {"bare": {"HSE06": ["0", "−1"], "HISS": ["0", "−1"], "TASK": ["−1"], "r²SCAN": ["−1"]}, "passivated": {"HSE06": ["0"], "HISS": ["0"], "r²SCAN": ["0"]}}, "charge_transition_levels_eV": {"bare": {"+1/0": {"HSE06": -0.37, "HISS": -0.3, "TASK": -0.67, "r²SCAN": -0.53}, "0/−1": {"HSE06": 0.02, "HISS": 0.26, "TASK": -0.11, "r²SCAN": -0.16}}, "passivated": "No deep level was found."}, "agreement_of_the_functionals": {"spread_of_the_binding_energy_at_mid-gap": "0.26 eV, or 10% of HSE06's binding energy", "all_give_the_reaction_with_the_elements_one_sign": true, "all_give_one_effect_on_the_gap": false}, "bare_at_mid-gap_in_HSE06": [{"charge": "−1", "net_spin_moment_mu_B": 0, "atoms": [{"atom": "Ge5", "bonds_angstrom": {"Ge14": 2.546, "Ge6": 2.569, "Ge13": 2.638}, "bond_angles_degrees": [89.5, 94.0, 97.2], "iao_charge": -0.08, "iao_charge_in_the_clean_stack": 0.04}], "largest_move_of_a_host_atom_angstrom": {"within 5 Å": 0.51, "beyond": 0.07}, "localised_orbitals": [{"eV": -0.25, "spin": "both", "filling": 1.0, "share_on_the_near_atoms": 0.47, "largest_shares": {"Ge5": 0.23, "Ge14": 0.08, "Ge22": 0.06, "Ge13": 0.05}}], "included_correction_for_periodic_images_eV": 0.05}], "passivated_in_HSE06": [{"charge": "0", "net_spin_moment_mu_B": 0, "atoms": [{"atom": "Ge5", "bonds_angstrom": {"H103": 1.517, "Ge14": 2.46, "Ge6": 2.479, "Ge13": 2.524}, "bond_angles_degrees": [101.9, 106.9, 107.6, 109.6, 113.3, 117.3], "iao_charge": 0.04, "iao_charge_in_the_clean_stack": 0.04}, {"atom": "H103", "bonds_angstrom": {"Ge5": 1.517}, "iao_charge": 0.01, "iao_charge_in_the_clean_stack": 0.01}], "distances_across_the_defect_angstrom": {"Ge5–H103": 1.52}, "largest_move_of_a_host_atom_angstrom": {"within 5 Å": 0.01, "beyond": 0.01}, "included_correction_for_periodic_images_eV": 0.0, "near_atoms_angstrom": {"Ge5": [0.33, 0.24, 0.64], "H103": [-0.33, -0.24, -0.64], "Ge13": [-1.45, 1.4, 2.0], "Ge6": [2.21, 1.81, 0.23], "O161": [0.88, -0.56, -2.68], "Ge14": [1.39, -1.45, 2.08], "O164": [-1.64, 0.72, -2.7], "O169": [-3.16, -0.76, -0.88], "Ge4": [-0.26, 0.31, -3.67], "Ge89": [-3.16, 0.68, -1.88], "O174": [2.41, 2.63, -1.3], "Ge124": [1.49, -2.19, -2.85], "O162": [2.53, -2.63, 1.34], "O177": [0.18, -3.21, -2.29], "O101": [3.8, 1.08, 0.54], "O102": [2.22, 3.08, 1.48], "O176": [2.88, -2.27, -1.78], "O147": [-3.45, 2.07, -0.85], "Ge22": [2.6, 0.07, 3.57]}}], "hydrogen's_vibrations_in_r²SCAN": {"charge": "0", "stretches_with_only_that_bond's_atoms_moving_per_cm": [{"bond": "Ge5–H103", "length_angstrom": 1.516, "with_H": {"harmonic": 2185, "anharmonic_fundamental": 2122}, "with_D": {"harmonic": 1556, "anharmonic_fundamental": 1524}}], "harmonic_modes_of_its_H_with_all_other_atoms_held_per_cm": [527, 576, 2172], "their_zero_point_energy_eV": {"H": 0.203, "D": 0.144}}, "run_times": ["r²SCAN relaxation in our DFT code, 41 runs (191 to 193 atoms): 68 to 2,062 s each on 16 vCPUs (AMD EPYC, AMD EPYC 9755, Intel Xeon, Intel Xeon 6975P-C).", "search of the defect's forms with the learned potential PET-MAD, 4 runs (191 to 193 atoms): 174 to 249 s each on 16 vCPUs (AMD EPYC, Intel Xeon).", "r²SCAN single point with a search for lower states in our DFT code, 8 runs (191 to 193 atoms): 146 to 680 s each on 16 vCPUs (AMD EPYC, Intel Xeon, Intel Xeon 6975P-C).", "r²SCAN rough single points on the proposed forms in our DFT code, 10 runs (191 to 193 atoms): 67 to 243 s each on 16 vCPUs (AMD EPYC, AMD EPYC 9755, Intel Xeon).", "HSE06 relaxation in our DFT code, 7 runs (192 to 193 atoms): 273 to 1,228 s each on 32 vCPUs (AMD EPYC, AMD EPYC 9755, Intel Xeon).", "HSE06 single point with a search for lower states in our DFT code, 5 runs (191 to 192 atoms): 39 to 49 s each on one H200.", "HSE06 relaxation in our DFT code, 3 runs (191 atoms): 20 to 31 s each on one H200.", "HISS single point with a search for lower states in our DFT code, 5 runs (191 to 192 atoms): 57 to 76 s each on one H200.", "TASK single point with a search for lower states in our DFT code, 4 runs (191 to 192 atoms): 150 to 362 s each on 16 vCPUs (AMD EPYC).", "relaxations with a learned potential, and not DFT, 7 runs (192 to 193 atoms): 5 to 10 s each on one shared H100.", "HSE06 relaxation in our DFT code (192 atoms): 17 s on one H100.", "r²SCAN displacements of hydrogen in our DFT code (192 atoms): 537 s on 16 vCPUs (AMD EPYC).", "HSE06 single point with a search for lower states in our DFT code, 3 runs (193 atoms): 791 to 1,430 s each on 32 vCPUs (AMD EPYC, Intel Xeon)."]}